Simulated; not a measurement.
{"formula": "K6Co2O5", "space_group": "P4_2/mnm", "property": "a calculation that gave no result", "of": {"calculation": "magnetocrystalline anisotropy", "settings": {"functional": "r2SCAN", "self-consistent": false}}, "method": {"name": "magnetocrystalline anisotropy, for the crystal as relaxed in r²SCAN+U (U = 2.3 eV on Co)", "program": "dft"}, "notes": ["The remaining notes are on the crystal's structure and ground state.", "In our tests on oxides, the gap in r²SCAN with a U missed measured ones by 0.5 eV on average, and was about as often too wide as too narrow.", "r²SCAN+U can choose the wrong magnetic order, or give one to a crystal that really has none."], "structure": {"cell": {"a": 6.545, "c": 11.919}, "sites": [["K", "4d", 0, 0.5, 0.25], ["K", "4e", 0, 0, 0.2182], ["K", "4f", 0.3204, 0.3204, 0], ["Co", "4g", 0.2076, 0.7924, 0], ["O", "2a", 0, 0, 0], ["O", "8j", 0.2094, 0.2094, 0.3617]], "relaxed_in": "r²SCAN+U (U = 2.3 eV on Co)", "starting_structure": "a measured one from the Crystallography Open Database"}, "ground_state": {"method": "r²SCAN+U", "program": "dft", "energy_above_hull_meV_per_atom": 0, "magnetic_order": "antiferromagnetic"}, "notes_on_the_results": {"notes": ["The anisotropy is not settled, since the spins' response to spin–orbit coupling comes out unstable. An unstable response may be the method's fault, or the calculated collinear order may be no minimum."]}, "run_times": {"this_calculation": ["r²SCAN single point with force-theorem magnetic anisotropy, stopped by an error, 3 runs (26 atoms, 18 k-points, spin-polarised): 1.7 to 2.5 min each on 16 vCPUs (AMD EPYC), summing to 6.0 min."]}}